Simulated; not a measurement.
{"material": "amorphous SiO₂/largely crystalline HfO₂ with an oxide layer of 75% La and 25% P", "family": "dipole layers between amorphous silica and largely crystalline hafnia", "design": {"dopant": "La", "codopant": "P", "share": 25}, "added_cations_1e14_per_cm2": {"La": 5.44, "P": 1.81}, "method": "Learned potentials made this structure. NEP89 quenched the two films, and PET-MAD relaxed them, and then, with every mass set to 25 u, melted the middle of the stack at 5000 K, held it at 3200 K for 4.5 ps, cooled it to 1400 K in 9 ps and then to 100 K, and relaxed it. r²SCAN at 500 eV (PAW, Γ point, dipole correction) then relaxed it for up to 12 steps, towards 0.12 eV/Å. Atoms tagged 0 stayed where the potentials put them, and those tagged 2 moved as one body. The undoped stacks' and crystalline oxides' values were calculated beforehand in the DFT code, with the same PAW files. A threshold shift is the vacuum step of a blank, which is the same stack with a layer of HfO₂, less this stack's. In trials with P alone, no chain of bonds joined the silica to the hafnia in 3 of 16 cells. The shift of such a cell is that of two separate faces with the oxide between them, and not of a bonded gate stack.", "check_against_measurements": "This method missed its check: for six elements, differences between mean shifts were 0.32 V off, where 0.25 was allowed and predicting no change gives 0.44. That supports a large change's direction, and not its size. The other quantities are unchecked. No measured shift was compared for P.", "limits": "There is no silicon channel, gate metal or fixed charge, and the layer was put at the interface by hand. The potentials have no explicit long-range electrostatics. PET-MAD's energies favour large dipoles more than r²SCAN's do, so it probably exaggerates differences between layers. The slab's free faces can set its gap. The melt's height is fixed by an assumed volume for each oxide, which the added thickness mostly repeats.", "note": "This is one small glass. Its step scatters from glass to glass by 0.6 to 1.2 V, depending on the layer, so only the mean of many is a prediction. A state's shares are as the DFT code divides it among the atoms, and another division would give other shares.", "zero_of_the_shifts": "The blank only adds HfO₂ to HfO₂, which should shift nothing, yet its vacuum step lies 0.26 ± 0.05 V from that of the stack with no layer, for an unknown cause. So the zero of these shifts is unsure by about that much, and those from the blank were mostly more negative than the measured ones.", "threshold_shift_of_all_cells_V": {"mean": -0.515, "standard_error": 0.074, "cells": 128, "mean_from_the_stack_with_no_layer": -0.25}, "r2SCAN": {"vacuum_step_hafnia_less_silica_eV": -0.073, "slab_gap_eV": 4.077, "highest_filled_state_shares": {"O": 0.95, "Si": 0.0, "Hf": 0.02, "P": 0.0, "La": 0.03}, "lowest_empty_state_shares": {"O": 0.42, "Si": 0.01, "Hf": 0.57, "P": 0.0, "La": 0.0}, "threshold_shift_V": -1.156, "largest_force_left_eV_per_angstrom": 0.058, "dopants": {"La": {"effective_coordination_number": 5.16, "oxygen_bond_angstrom": 2.418, "share_of_its_oxygens_on_Si": 0.21, "share_of_its_oxygens_on_Hf": 0.5}, "P": {"effective_coordination_number": 3.95, "oxygen_bond_angstrom": 1.543, "share_of_its_oxygens_on_Si": 0.0, "share_of_its_oxygens_on_Hf": 0.38}}, "Si_O_Si_bridges": 47, "oxygens_on_one_Si": 2, "O_O_bonds": 0}, "structure_from_the_learned_potentials": {"cell_angstrom": [10.5, 10.5, 30.0], "elements": "O Si O O Si Si O O O O O Si O Si O Si O O Si O O O O Si Si O Si O Si O Si O O O Si Si O O Si O O O Si O Si O Si Si Si O O O Si Si O O O Si O O O O O O O Si O O O O O O O O O Hf Hf O O O O O O O O Hf O O O O O O O Hf O O O O O O Hf Hf O O O O Hf O Hf Hf O O O Hf Hf O O O O Hf O O O Hf O Hf O O O Hf Hf Hf O Hf O Hf O Hf Hf Hf Hf O O Hf O P O La O La O O O O O O O O O O P La La O La La", "tags": "1000001100100110001011011011110010101011100100010011000011100010000010102122111222221221122212122111122111111221111212211121222222222211112211111111111111111111111111", "positions_angstrom": [[8.416, 9.46, 9.752], [5.124, 1.172, 6.348], [5.323, 3.706, 8.686], [8.865, 1.651, 6.05], [7.66, 2.62, 6.569], [10.136, 1.412, 7.021], [7.772, 1.463, 12.53], [3.739, 0.493, 10.48], [8.237, 4.099, 6.317], [4.528, 6.225, 8.692], [0.282, 8.589, 12.416], [8.641, 9.618, 8.177], [7.549, 8.554, 5.326], [3.566, 0.949, 12.025], [3.067, 2.48, 12.073], [0.167, 6.698, 8.712], [8.772, 8.165, 7.475], [3.753, 8.69, 9.153], [2.897, 9.993, 9.51], [9.89, 0.076, 7.899], [9.947, 4.258, 10.306], [5.072, 0.959, 12.688], [0.75, 8.021, 7.915], [9.815, 7.481, 11.695], [1.86, 8.955, 11.988], [2.434, 0.303, 8.211], [7.326, 8.712, 10.685], [8.236, 7.835, 11.705], [2.371, 3.501, 11.026], [3.361, 4.383, 10.131], [5.025, 7.752, 8.736], [9.002, 6.321, 5.507], [6.218, 1.798, 10.416], [10.246, 2.674, 8.049], [9.372, 1.84, 12.377], [6.013, 2.256, 8.882], [10.356, 1.172, 13.419], [3.163, 4.462, 7.288], [10.373, 2.78, 9.692], [1.439, 4.458, 11.993], [6.539, 9.833, 11.523], [3.552, 1.296, 5.967], [1.809, 5.321, 6.986], [2.554, 10.34, 12.737], [9.44, 5.14, 6.535], [1.423, 5.681, 8.539], [2.34, 0.419, 6.602], [10.291, 4.574, 11.878], [8.935, 7.883, 5.867], [7.305, 10.165, 7.453], [1.694, 9.436, 10.442], [9.501, 3.478, 12.765], [4.047, 4.688, 8.68], [1.264, 8.144, 6.366], [5.156, 1.198, 7.985], [0.493, 4.634, 6.266], [6.24, 7.879, 9.828], [6.456, 0.934, 11.771], [9.647, 1.74, 10.729], [9.471, 5.82, 8.013], [0.996, 1.225, 6.196], [10.416, 8.448, 5.463], [9.985, 6.05, 12.473], [2.024, 6.709, 6.12], [6.22, 2.295, 5.857], [6.49, 9.203, 6.405], [7.465, 2.416, 8.174], [5.609, 8.139, 7.26], [10.309, 7.175, 10.189], [2.268, 9.375, 6.079], [1.461, 2.636, 10.01], [5.518, 10.246, 5.67], [4.359, 5.021, 24.624], [5.07, 8.805, 16.784], [6.843, 10.27, 22.857], [8.318, 3.27, 24.243], [8.535, 6.871, 20.354], [5.492, 8.442, 21.08], [0.255, 3.134, 18.557], [1.593, 3.267, 22.858], [4.361, 8.519, 24.621], [6.84, 3.271, 22.861], [9.566, 3.278, 22.656], [4.361, 1.52, 24.621], [0.363, 5.084, 21.02], [5.728, 5.021, 23.151], [4.318, 10.272, 22.664], [9.258, 0.388, 15.88], [10.339, 0.014, 19.051], [1.593, 6.766, 22.86], [1.919, 1.515, 24.671], [9.613, 1.522, 24.61], [2.861, 0.842, 20.631], [0.48, 5.017, 23.143], [4.353, 3.862, 16.405], [7.173, 8.521, 24.672], [1.918, 5.014, 24.673], [1.757, 6.747, 18.406], [3.699, 0.445, 15.435], [5.224, 1.989, 20.916], [6.717, 3.23, 20.351], [0.483, 8.516, 23.14], [4.315, 6.772, 22.665], [1.207, 4.58, 15.514], [8.997, 6.643, 18.394], [3.109, 5.193, 20.333], [4.71, 6.595, 20.518], [0.878, 2.078, 20.864], [6.252, 8.63, 18.506], [0.483, 1.516, 23.14], [7.174, 1.519, 24.671], [4.277, 7.849, 18.935], [5.453, 10.327, 19.107], [9.781, 8.781, 18.393], [1.386, 1.163, 18.9], [1.919, 8.518, 24.671], [8.317, 2.141, 20.416], [6.842, 6.77, 22.861], [1.596, 10.267, 22.855], [7.538, 5.127, 17.917], [1.369, 1.532, 16.837], [0.779, 8.8, 17.029], [9.612, 5.022, 24.617], [9.879, 3.323, 20.348], [9.613, 8.518, 24.612], [8.319, 6.768, 24.244], [4.313, 3.275, 22.666], [9.566, 6.771, 22.656], [7.171, 5.02, 24.674], [3.064, 3.266, 24.25], [8.32, 10.268, 24.241], [5.73, 1.519, 23.15], [9.569, 10.27, 22.656], [3.066, 10.266, 24.247], [10.388, 7.841, 20.274], [3.28, 2.757, 20.85], [2.762, 8.104, 20.914], [1.56, 6.636, 20.355], [3.065, 6.766, 24.25], [5.731, 8.52, 23.149], [3.926, 9.691, 20.332], [8.0, 8.674, 19.715], [8.262, 4.77, 20.034], [2.88, 8.197, 17.377], [7.985, 9.213, 17.221], [4.748, 5.296, 16.018], [2.793, 10.037, 18.435], [2.13, 4.45, 17.636], [5.715, 4.923, 21.112], [4.905, 9.263, 14.611], [2.767, 7.736, 12.425], [2.707, 8.279, 15.302], [7.319, 9.552, 14.805], [6.122, 5.734, 16.539], [3.135, 2.679, 18.869], [6.383, 3.541, 18.466], [8.634, 4.22, 16.638], [3.624, 6.178, 16.691], [4.578, 5.588, 14.518], [6.492, 6.638, 19.305], [7.855, 10.289, 16.026], [1.273, 10.382, 15.259], [4.696, 1.387, 17.279], [6.842, 0.853, 16.476], [2.315, 6.184, 14.225], [10.038, 2.874, 15.776]]}, "structure_after_r2SCAN": {"cell_angstrom": [10.5, 10.5, 30.0], "elements": "O Si O O Si Si O O O O O Si O Si O Si O O Si O O O O Si Si O Si O Si O Si O O O Si Si O O Si O O O Si O Si O Si Si Si O O O Si Si O O O Si O O O O O O O Si O O O O O O O O O Hf Hf O O O O O O O O Hf O O O O O O O Hf O O O O O O Hf Hf O O O O Hf O Hf Hf O O O Hf Hf O O O O Hf O O O Hf O Hf O O O Hf Hf Hf O Hf O Hf O Hf Hf Hf Hf O O Hf O P O La O La O O O O O O O O O O P La La O La La", "tags": "1000001100100110001011011011110010101011100100010011000011100010000010102122111222221221122212122111122111111221111212211121222222222211112211111111111111111111111111", "positions_angstrom": [[8.406, 9.465, 9.746], [5.124, 1.172, 6.348], [5.323, 3.706, 8.686], [8.865, 1.651, 6.05], [7.66, 2.62, 6.569], [10.136, 1.412, 7.021], [7.631, 1.507, 12.516], [3.661, 0.516, 10.463], [8.237, 4.099, 6.317], [4.528, 6.225, 8.692], [0.247, 8.546, 12.392], [8.641, 9.618, 8.177], [7.549, 8.554, 5.326], [3.451, 0.99, 12.001], [3.008, 2.531, 12.059], [0.167, 6.698, 8.712], [8.772, 8.165, 7.475], [3.753, 8.69, 9.153], [2.868, 9.979, 9.506], [9.89, 0.076, 7.899], [9.864, 4.282, 10.257], [4.951, 0.946, 12.656], [0.75, 8.021, 7.915], [9.751, 7.476, 11.666], [1.798, 8.984, 11.918], [2.434, 0.303, 8.211], [7.292, 8.733, 10.67], [8.185, 7.839, 11.682], [2.299, 3.525, 11.009], [3.305, 4.369, 10.095], [5.025, 7.752, 8.736], [9.002, 6.321, 5.507], [6.15, 1.796, 10.407], [10.246, 2.674, 8.049], [9.215, 1.84, 12.263], [6.013, 2.256, 8.882], [10.222, 1.091, 13.198], [3.163, 4.462, 7.288], [10.294, 2.796, 9.679], [1.337, 4.487, 11.936], [6.469, 9.848, 11.458], [3.552, 1.296, 5.967], [1.809, 5.321, 6.986], [2.389, 10.4, 12.635], [9.44, 5.14, 6.535], [1.423, 5.681, 8.539], [2.34, 0.419, 6.602], [10.19, 4.564, 11.835], [8.935, 7.883, 5.867], [7.305, 10.165, 7.453], [1.614, 9.421, 10.361], [9.375, 3.464, 12.68], [4.047, 4.688, 8.68], [1.264, 8.144, 6.366], [5.156, 1.198, 7.985], [0.493, 4.634, 6.266], [6.244, 7.869, 9.804], [6.337, 0.925, 11.772], [9.459, 1.761, 10.615], [9.471, 5.82, 8.013], [0.996, 1.225, 6.196], [10.416, 8.448, 5.463], [9.898, 6.042, 12.443], [2.024, 6.709, 6.12], [6.22, 2.295, 5.857], [6.49, 9.203, 6.405], [7.465, 2.416, 8.174], [5.609, 8.139, 7.26], [10.272, 7.17, 10.173], [2.268, 9.375, 6.079], [1.365, 2.626, 10.044], [5.518, 10.246, 5.67], [3.681, 5.11, 24.32], [4.54, 8.89, 16.561], [6.165, 10.359, 22.553], [7.64, 3.36, 23.94], [7.923, 6.974, 20.128], [4.863, 8.545, 20.778], [-0.397, 3.255, 18.22], [0.915, 3.356, 22.554], [3.683, 8.608, 24.317], [6.162, 3.361, 22.557], [8.888, 3.368, 22.352], [3.683, 1.609, 24.318], [-0.302, 5.184, 20.723], [5.05, 5.11, 22.847], [3.641, 10.362, 22.36], [8.735, 0.495, 15.597], [9.737, 0.134, 18.745], [0.916, 6.856, 22.556], [1.241, 1.604, 24.368], [8.935, 1.612, 24.306], [2.217, 0.96, 20.365], [-0.198, 5.107, 22.839], [3.806, 3.971, 16.107], [6.495, 8.611, 24.368], [1.24, 5.104, 24.369], [1.175, 6.805, 18.16], [3.245, 0.537, 15.175], [4.593, 2.085, 20.632], [6.088, 3.322, 20.072], [-0.195, 8.606, 22.837], [3.637, 6.862, 22.362], [0.648, 4.682, 15.293], [8.398, 6.754, 18.163], [2.462, 5.244, 20.066], [4.079, 6.695, 20.231], [0.235, 2.202, 20.542], [5.667, 8.759, 18.304], [-0.194, 1.606, 22.836], [6.496, 1.609, 24.367], [3.686, 7.944, 18.656], [4.824, 10.448, 18.854], [9.181, 8.88, 18.148], [0.803, 1.252, 18.647], [1.241, 8.608, 24.368], [7.691, 2.239, 20.088], [6.164, 6.859, 22.558], [0.918, 10.357, 22.551], [6.916, 5.272, 17.683], [0.871, 1.684, 16.616], [0.202, 8.856, 16.819], [8.934, 5.112, 24.313], [9.238, 3.427, 20.021], [8.936, 8.608, 24.308], [7.641, 6.858, 23.941], [3.636, 3.365, 22.362], [8.888, 6.861, 22.352], [6.494, 5.109, 24.37], [2.386, 3.356, 23.946], [7.642, 10.358, 23.938], [5.053, 1.609, 22.846], [8.891, 10.36, 22.352], [2.388, 10.356, 23.944], [9.793, 7.953, 20.038], [2.653, 2.886, 20.561], [2.166, 8.176, 20.612], [0.931, 6.722, 20.102], [2.387, 6.856, 23.946], [5.054, 8.61, 22.846], [3.293, 9.814, 20.064], [7.41, 8.78, 19.492], [7.618, 4.875, 19.783], [2.265, 8.282, 17.165], [7.422, 9.359, 16.988], [4.189, 5.408, 15.739], [2.182, 10.126, 18.178], [1.601, 4.534, 17.396], [5.049, 5.003, 20.816], [4.4, 9.218, 14.412], [2.779, 7.83, 12.338], [2.136, 8.402, 15.095], [6.803, 9.656, 14.557], [5.528, 5.881, 16.295], [2.567, 2.765, 18.588], [5.756, 3.664, 18.193], [8.001, 4.394, 16.382], [3.032, 6.271, 16.391], [4.059, 5.711, 14.245], [5.889, 6.753, 19.066], [7.327, 10.411, 15.771], [0.842, 10.505, 15.071], [4.172, 1.524, 16.994], [6.343, 1.003, 16.201], [1.757, 6.294, 14.087], [9.439, 2.969, 15.722]]}, "run_times": ["melt and quench of 2 cells with the learned potential PET-MAD, 64 runs (166 atoms): 2,518 to 6,995 s each on 4 vCPUs (AMD EPYC, Intel Xeon).", "r²SCAN relaxation, 128 runs (166 atoms): 120 to 967 s each on 16 vCPUs (AMD EPYC, Intel Xeon).", "HSE06 single point, 4 runs (166 atoms): 465 to 1,938 s each on 16 vCPUs (AMD EPYC, Intel Xeon)."]}